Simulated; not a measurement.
{"material": "amorphous Si₆₆N₃₄ at 2.551 g/cm³", "nominal_atomic_percent": {"N": 34.0, "Si": 66.0}, "how_its_cells_were_made": "Learned potentials (NEPs) cooled 6 melts of about 100 atoms (starting temperature 3000 to 3900 K) at 5.3 to 97 K/ps, at the stated density. Of several coolings of each, the amorphous one of lowest energy was annealed by the learned potential PET-MAD. The amorphous ones were 6 from NEP89. VASP, in r²SCAN+rVV10 without spin, then relaxed each glass's atoms at 0 K. Springs hindered gas molecules from forming while it was hot. The density is an input. So fast a quench leaves far more dangling bonds than a real film has, and the composition may really crystallise or unmix.", "cell": "Number 3 of 6. One cell's values scatter about the glass's.", "atoms_in_the_cell": {"N": 34, "Si": 66}, "structure": {"method": "A learned potential's quench, last relaxed in r²SCAN+rVV10 by our DFT code.", "cubic_cell_side_angstrom": 11.489, "positions_angstrom": {"N": [[1.2, 2.83, 7.71], [10.6, 3.4, 9.21], [2.97, 4.83, 7.0], [3.04, 0.93, 9.1], [10.21, 1.87, 6.92], [8.22, 5.69, 11.47], [9.65, 2.89, 0.17], [8.73, 7.55, 2.23], [1.31, 7.31, 11.03], [6.66, 0.97, 3.42], [7.09, 3.63, 2.97], [10.91, 5.29, 11.27], [9.17, 0.39, 4.75], [9.95, 7.98, 11.22], [7.92, 3.53, 9.72], [9.11, 1.88, 2.49], [2.4, 0.64, 6.36], [9.63, 3.36, 4.6], [9.35, 10.73, 7.15], [3.13, 3.58, 9.64], [9.26, 0.9, 9.44], [9.56, 4.75, 2.24], [9.5, 5.88, 8.99], [10.11, 6.26, 4.47], [0.75, 4.3, 4.62], [0.08, 10.42, 5.62], [0.23, 1.49, 4.61], [0.39, 0.23, 8.48], [0.54, 2.4, 1.93], [1.02, 5.4, 8.97], [9.3, 8.96, 4.76], [11.37, 6.82, 1.94], [8.75, 10.53, 2.37], [10.47, 4.73, 6.77]], "Si": [[9.83, 10.47, 5.5], [8.79, 3.46, 3.1], [6.0, 6.57, 5.23], [6.04, 4.51, 4.07], [9.52, 4.6, 0.54], [8.42, 7.41, 0.45], [5.96, 9.88, 5.96], [4.28, 9.43, 7.7], [5.51, 2.89, 6.06], [10.11, 1.79, 5.2], [9.29, 5.98, 7.3], [5.54, 1.48, 0.14], [3.17, 2.91, 4.05], [8.35, 0.52, 3.24], [4.51, 5.67, 2.51], [9.93, 6.37, 2.77], [4.24, 6.48, 10.06], [4.01, 3.45, 2.02], [10.64, 4.71, 5.07], [0.72, 10.29, 9.5], [8.4, 8.98, 3.2], [1.89, 8.75, 8.08], [1.94, 6.81, 9.48], [2.09, 4.16, 8.35], [6.05, 10.91, 10.67], [0.6, 8.78, 6.11], [3.64, 0.19, 1.17], [5.7, 7.9, 8.91], [1.76, 1.18, 7.9], [7.96, 5.33, 9.73], [2.41, 4.72, 5.27], [6.4, 2.74, 9.67], [2.11, 8.24, 4.45], [2.17, 2.14, 1.18], [1.03, 7.99, 2.47], [10.04, 7.59, 5.62], [6.74, 6.2, 7.6], [6.15, 8.6, 3.96], [10.4, 1.81, 1.33], [1.22, 0.16, 5.13], [7.62, 10.76, 7.55], [3.66, 6.54, 4.5], [10.15, 10.92, 1.25], [3.83, 1.33, 5.5], [4.55, 0.01, 8.76], [10.09, 9.66, 10.72], [5.44, 0.08, 4.36], [3.1, 2.06, 10.45], [10.21, 0.51, 8.0], [2.1, 10.38, 11.45], [0.75, 10.22, 1.9], [8.24, 10.93, 9.8], [10.93, 5.04, 9.59], [4.76, 4.71, 7.24], [9.34, 2.56, 10.0], [10.99, 3.23, 7.57], [4.57, 10.15, 2.77], [6.12, 2.3, 2.33], [2.44, 8.16, 0.63], [0.95, 2.76, 3.67], [6.3, 1.33, 7.76], [6.36, 8.54, 11.17], [2.4, 10.42, 3.56], [4.63, 7.26, 0.73], [4.72, 4.33, 9.5], [11.28, 6.91, 0.21]]}}, "density": {"method": "It's an input.", "g_per_cm3": 2.55}, "pressure": {"method": "The static pressure at that density, in r²SCAN+rVV10 by our DFT code.", "known_error": "It was within 1.5 GPa of VASP's in 19 films. It depends on the quench, and isn't a prediction of a deposited film's stress.", "gpa": -2.1}, "thermal_conductivity": {"method": "Calculated by the harmonic theory of Allen and Feldman, in r²SCAN+rVV10 without spin, by our plane-wave PAW DFT code. That relaxed the cell's atoms again at its volume, to 0.003 eV/Å, and found its force constants by perturbation theory, at 500 eV and the k-point (¼, ¼, ¼). They were interpolated to 4×4×4 wavevectors. The long-ranged forces of the Born charges are left out in this cell, and the levels there are smeared by 0.05 eV. A mode's diffusivity sums its couplings to the others by the heat flux, and we gave that sum's delta function a Gaussian's standard deviation of 1.4 meV, which is four spacings of the lower half of the modes. The modes have Bose–Einstein statistics, and the structure is frozen at every temperature. Anharmonicity, the long free paths of sound waves, any electrons' heat and a film's interfaces are left out.", "known_error": "It failed its check, and can read far too low. For 17 films of silicon nitride, silicon and carbon at room temperature, it gave a median 0.7 of the measured value, and 0.4 to 1.0 for eight in ten. It told them apart no better than one constant does. Hydrogenated silicon came out at a third of the measured value, and a bulk diamond-like carbon at under a tenth. Three carbon films read 0.8 to 1.5 at room temperature, and 0.4 to 0.9 at 100 K.", "cautions": ["Some of these results are doubtful; see the notes after them."], "at_300_k_w_per_m_k": 0.861, "along_x_y_and_z_at_300_k_w_per_m_k": [0.764, 0.897, 0.921], "by_temperature_w_per_m_k": {"100 K": 0.42, "150 K": 0.607, "200 K": 0.728, "250 K": 0.807, "300 K": 0.861, "400 K": 0.925, "500 K": 0.959, "600 K": 0.98}, "notes_on_the_results": {"cautions": ["In this cell, halving or doubling the Gaussian changes the value at 100 K by 15%.", "Its response to a field was very uneven, or off by over 10% by the program's estimate, so it was run again without the field."]}}, "run_times": ["r²SCAN+rVV10 relaxation, perturbation theory with a field and Allen–Feldman sums in our DFT code (100 atoms): 675 s on 16 vCPUs (AMD EPYC).", "r²SCAN+rVV10 relaxation, perturbation theory and Allen–Feldman sums in our DFT code (100 atoms): 637 s on 16 vCPUs (AMD EPYC)."]}